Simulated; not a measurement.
{"formula": "Ca5P3", "space_group": "Pnma", "property": "electric field gradients and quadrupole couplings", "method": {"name": "r²SCAN+rVV10", "program": "dft", "known_error": "In our tests on 74 crystals, none a known magnet or with a U, 83 quadrupole couplings lay typically 10% from the measured ones, but small ones can be far off, and in four salts with nearly degenerate d orbitals Fe's Mössbauer splittings were mostly 1.6 to 3 times too large."}, "notes": ["The gradients are for atoms at rest. Vzz is the tensor's principal value of largest size. A coupling is the size of eQVzz/h, for the isotope's tabulated quadrupole moment Q (Stone, IAEA, INDC(NDS)-0833, 2021). A site's number counts its element's sites in the structure's order.", "The gradients are those of the magnetic state, whose order, uneven filling of the orbitals or slight distortion can give a site a gradient or an asymmetry that the structure's symmetry forbids. Where it makes a site's atoms differ, the largest is given. An NQR line leaves out the hyperfine field of that order, which would split it.", "The remaining notes are on the crystal's structure and ground state.", "r²SCAN+rVV10 can choose the wrong magnetic order, or give one to a crystal that really has none."], "caution": "The crystal's structure or ground state is in some doubt; see the notes after the results.", "values": {"sites": {"Ca1": {"Vzz_1e21_V_per_m2": 1.28, "asymmetry": 0.0, "Vzz_axis": "along c (towards a neighbouring P)", "isotope": "43Ca", "quadrupole_coupling_size_MHz": 1.27, "highest_NQR_line_MHz": 0.272}, "Ca2": {"Vzz_1e21_V_per_m2": 1.55, "asymmetry": 0.14, "Vzz_axis": "at 21° to its shortest bond (to P)", "isotope": "43Ca", "quadrupole_coupling_size_MHz": 1.53, "highest_NQR_line_MHz": 0.327}, "Ca3": {"Vzz_1e21_V_per_m2": -1.17, "asymmetry": 0.33, "Vzz_axis": "at 31° to its shortest bond (to P)", "isotope": "43Ca", "quadrupole_coupling_size_MHz": 1.16, "highest_NQR_line_MHz": 0.245}, "Ca4": {"Vzz_1e21_V_per_m2": 2.59, "asymmetry": 0.51, "Vzz_axis": "at 83° to its shortest bond (to P)", "isotope": "43Ca", "quadrupole_coupling_size_MHz": 2.56, "highest_NQR_line_MHz": 0.533}, "P1": {"Vzz_1e21_V_per_m2": 2.54, "asymmetry": 0.63}, "P2": {"Vzz_1e21_V_per_m2": 1.29, "asymmetry": 0.31}}}, "structure": {"cell": {"a": 11.813, "b": 8.697, "c": 7.673}, "sites": [["Ca", "4c", 0.004, 0.25, 0.0363], ["Ca", "4c", 0.2207, 0.25, 0.3195], ["Ca", "4c", 0.3007, 0.25, 0.8423], ["Ca", "8d", 0.0872, 0.0359, 0.6819], ["P", "4c", 0.4872, 0.25, 0.0735], ["P", "8d", 0.173, 0.5096, 0.051]], "relaxed_in": "r²SCAN+rVV10", "starting_structure": "a guess, made by putting other elements into another crystal's structure, and relaxing or resizing it with learned potentials"}, "ground_state": {"method": "r²SCAN+rVV10", "program": "dft", "energy_above_hull_meV_per_atom": 9, "magnetic_order": "ferromagnetic", "kind_of_order_is_decided_in_this_method": false}, "notes_on_the_results": {"notes": ["The remaining notes are on the crystal's structure and ground state.", "The crystal lies 9 meV per atom above another structure of this formula, one built by analogy with a form of Ca₅As₃, in space group P6_3/mcm.", "The magnetic order is undecided, since a rougher run with opposed spins, which are slight within the atomic spheres, ended near or below parallel spins and wasn't followed up.", "Where a spin is spread over several atoms, as here, the gap in r²SCAN+rVV10 was typically about half of HSE06's in our tests."]}, "run_times": {"this_property": ["r²SCAN+rVV10 single point with electric field gradients (32 atoms, 72 k-points, spin-polarised): 2.0 min on 16 vCPUs (Intel Xeon)."]}}